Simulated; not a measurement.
{"formula": "BaCaAg", "space_group": "Pmm2", "property": "relaxed structure and formation energy", "method": {"name": "r²SCAN", "program": "dft", "known_error": "On alloys and other crystals with few anions or none in our tests, it missed measured formation enthalpies by 0.05 eV per atom and volumes by 1.5% on average. Its competing phases and elements may have used any of our builds. Put on one zero, their energies agreed within 0.13 meV per atom in nine of ten, but about one magnetic run in fifty ended in another state."}, "notes": ["A learned potential took the relaxation's first steps, and DFT finished it. No distortion of lower symmetry was looked for, except any that an order of spins or orbitals brings, so the crystal may be unstable against one.", "The hull is built from a list of measured and predicted phases of these elements, in the same method. Most of those were relaxed by a learned potential and then loosely by DFT, which in a few left the potential's cell as it was.", "In our tests the cohesive energies of 22 transition metals missed by 0.4 eV per atom on average, and a compound carries its elements' errors in proportion.", "The states at the Fermi level are averaged over about 0.1 eV.", "A label such as Ba1 counts that element's sites, in the structure's order.", "The formation energy is relative to bcc Ba, fcc Ca and fcc Ag.", "r²SCAN can give a metal moments that are too large, or that the real one lacks, and can choose the wrong order."], "caution": "Some of these results are doubtful; see the notes after them.", "values": {"formation_energy_eV_per_atom": -0.146, "energy_above_hull_meV_per_atom": 64, "cohesive_energy_eV_per_atom": 2.48, "band_gap_eV": 0.0, "states_at_fermi_level_per_eV_per_atom": 0.75, "unenhanced_sommerfeld_coefficient_mJ_per_K2_per_mol_of_atoms": 1.77, "density_g_per_cm3": 3.86, "volume_Å3_per_atom": 40.86, "magnetic_order": "ferromagnetic", "kind_of_order_is_decided_in_this_method": false, "net_moment_μB_per_formula_unit": 0.1, "dimensions_of_bonding": 3, "is_polar": true, "nearest_neighbours_Å": {"Ag–Ag": 2.94, "Ca–Ag": 3.09, "Ba–Ag": 3.45}, "neighbours": {"Ba1": "4 Ag at 3.45 Å, 4 Ca (1 at 3.90 and 3 at 3.94 Å) and 2 Ba at 4.31 Å", "Ba2": "2 Ag at 3.64 Å (73° apart), 8 Ca (2 at 4.23, 4 at 4.41 and 2 at 4.72 Å) and 2 Ba at 4.31 Å", "Ca1": "4 Ag at 3.09 Å, 6 Ba (1 at 3.90, 1 at 3.94 and 4 at 4.41 Å) and 4 Ca (2 at 4.31 and 2 at 4.32 Å)", "Ca2": "4 Ag at 3.13 Å, 6 Ba (2 at 3.94, 2 at 4.23 and 2 at 4.72 Å) and 4 Ca (2 at 4.31 and 2 at 4.32 Å)", "Ag": "1 Ag at 2.94 Å, 4 Ca (2 at 3.09 and 2 at 3.13 Å) and 3 Ba (2 at 3.45 and 1 at 3.64 Å)"}, "energy_above_that_mixture_meV_per_atom": 64}, "structure": {"cell": {"a": 4.311, "b": 7.252, "c": 7.843}, "sites": [["Ba", "1a", 0, 0, 0], ["Ba", "1d", 0.5, 0.5, 0.3378], ["Ca", "1a", 0, 0, 0.5026], ["Ca", "1b", 0, 0.5, 0.802], ["Ag", "2h", 0.5, 0.2027, 0.7125]], "relaxed_in": "r²SCAN", "before_relaxation": {"source": "a calculated one from the Alexandria database", "space_group": "Pmm2", "cell": {"a": 4.372, "b": 7.23, "c": 7.806}, "sites": [["Ba", "1a", 0, 0, 0], ["Ba", "1d", 0.5, 0.5, 0.3274], ["Ca", "1a", 0, 0, 0.5024], ["Ca", "1b", 0, 0.5, 0.7898], ["Ag", "2h", 0.5, 0.2057, 0.7102]]}}, "notes_on_the_results": {"notes": ["Another structure of this formula, one from Alexandria in space group P2_1/c, lies 31 meV per atom below the crystal. That structure has a formation energy of −0.178 eV per atom and 38.0 Å³ per atom, and is listed with 12 atoms in its primitive cell. On its own mesh of k-points, that structure's gap is zero in r²SCAN.", "The magnetic order is undecided, since no order with opposed spins was tried."]}, "run_times": {"relaxation_and_ground_state": ["The learned potential PET-MAD, first guess at the structure, which DFT may not use (6 atoms): 14 s on 4 vCPUs (AMD EPYC).", "r²SCAN single point, 4 runs (6 atoms): from 14 s (144 k-points, light settings) to 2.5 min (144 k-points, spin-polarised, light settings) on 4 vCPUs (Intel Xeon), summing to 4.6 min.", "r²SCAN relaxation, 3 runs (6 atoms): from 42 s (360 k-points, 5 steps) to 1.9 min (160 k-points, spin-polarised, 5 steps) on 16 vCPUs (Intel Xeon), summing to 3.9 min.", "r²SCAN relaxation (6 atoms, 160 k-points, 5 steps): 53 s on 4 vCPUs (Intel Xeon).", "r²SCAN single point with band energies (6 atoms, 360 k-points, bands at 170 k-points, spin-polarised): 68 s on 16 vCPUs (Intel Xeon).", "Together these used 1.7 vCPU-hours."]}}